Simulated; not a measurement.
{"title": "H₂O breaking the last Si–O back bond of (*O)Si(OH)₃, with a neighbouring group of the surface as the proton's relay, on amorphous SiO₂ with 4.1 OH per nm² (after 2 H₂O), at site 3", "sort": "cleavage of the last back bond", "process": "chemical etching, by neutral molecules or atoms in a vacuum, with no ions, light or solvent", "equation": "(*O)Si(OH)₃ + H₂O(g) → *OH + Si(OH)₄(g)", "notation": "A star marks an atom that is bound to the rest of the solid, a dot a dangling bond, and (g) one molecule or atom in the gas.", "surface": "amorphous SiO₂ with 4.1 OH per nm². The surface had already been through (*O)₃Si(OH) + H₂O(g) → (*O)₂Si(OH)₂ + *OH. Then came (*O)₂Si(OH)₂ + H₂O(g) → (*O)Si(OH)₃ + *OH. Each earlier step gave the lowest such product that a search found, whatever its barrier. The values are those of this slab's site 3 alone, and a glass's other sites can differ widely, even with the same formula.", "molecules": ["H₂O, water"], "series": [{"series": "A molecule breaks one of a surface atom's bonds (the etchant: H₂O; the surface: amorphous SiO₂ with 4.1 OH per nm²; the site: 3; the bond: to *O (a back bond); the atom's end groups: (OH)₃; the atom's bonds to the solid: 1; the earlier steps: 2 × H₂O)", "what_changes": "the proton's relay", "here": "a group of the surface"}, {"series": "A molecule breaks one of a surface atom's bonds (the etchant: H₂O; the proton's relay: a group of the surface; the atom's end groups: (OH)₃; the atom's bonds to the solid: 1; the earlier steps: 2 × H₂O; the kind of bond: one to the solid)", "what_changes": "the surface and its site", "here": "amorphous SiO₂ with 4.1 OH per nm²; site 3; (*O)Si(OH)₃; bond to *O (a back bond)"}, {"series": "A molecule breaks one of a surface atom's bonds (the etchant: H₂O; the proton's relay: a group of the surface; the surface: amorphous SiO₂ with 4.1 OH per nm²; the site: 3; the atom's end groups at first: (OH); the kind of bond: one to the solid; the earlier steps' gas: H₂O)", "what_changes": "the number of earlier steps on that atom", "here": "2, (*O)Si(OH)₃, bond to *O (a back bond)"}], "method": {"slab": "The slab was cut from a glass that the learned potential PET-MAD-S 1.6 quenched from the melt, and that r²SCAN+rVV10 relaxed to zero stress. Its lower part is held, and the cut bonds there are capped with H or OH. That potential chose which silanols to condense, and annealed the top, and r²SCAN+rVV10 then chose among several forms. For this record DFT relaxed all but the 34 held atoms of the slab's 107 (Si₂₉H₁₆O₆₂), in a periodic cell of 12.05 by 12.04 Å at 91° (1.45 nm²) that is 27.5 Å high. The cell's sides and the held atoms' places were set beforehand, with our DFT code, another plane-wave PAW code.", "dft": "Plane-wave PAW DFT in VASP 6.6.1, with a cutoff of 500 eV, the Γ point alone, Gaussian smearing of 0.01 eV and a dipole correction. Each gas is one molecule in a box, at the same cutoff. The PAW datasets are VASP's H_GW, O_GW_new and Si, whose projectors are applied in real space on slabs. Structures were converged on r²SCAN+rVV10's own forces, to 0.03 eV/Å unless a doubt says otherwise, by our optimiser, in which a learned potential only chooses the next point. Each energy is then a single point from a fresh start, with its total moment held at a whole number. Where a closed shell on a slab had orbitals that polarise easily, or a narrow gap, a start with opposed moments was tried too, and a triplet if that won, if the gap was narrow or, in r²SCAN+rVV10, if one atom had filled and empty levels close together. A molecule with a small gap was tried at other total moments. Other methods began from r²SCAN+rVV10's moments, and on a slab kept an open shell's total. The lowest state is given, and that search can miss a lower one. The values in HSE06-D3(BJ), rev-vdW-DF2 and RPBE are such single points on r²SCAN+rVV10's structures, and not those methods' own minima or saddles. RPBE has no dispersion term, so can put a state that dispersion binds, as it does a large adsorbed molecule, far too high. Short launches in RPBE start each run, seed its spins, and print the charges of r²SCAN+rVV10's orbitals, which they then hold still. Their energies and forces, of which VASP can warn, aren't used. HSE06's exact exchange is on VASP's coarser grid (PRECFOCK = Fast), which by an estimate puts about 1% of such cases off by 0.02 to 0.05 eV, or over 10% of a small value.", "search": "Paths were searched with the potential PET-MAD (PET-MAD-S 1.6, learned from r²SCAN without spin), with D3(BJ) added. From 4 choices of reacting atoms it relaxed 179 poses with the bonds half made, tried to climb from 26 of them to saddles, and drove the bonds from 16 other starts, and found 33 paths, repeats included. 8 of the lowest paths were then tried in DFT. The record gives one that runs downhill from the gas if there is one, and otherwise the lowest, preferring those without side reactions. Each saddle has a negative curvature in DFT, and was followed down on both sides. A lower path, or another reaction altogether, may exist. Any barrier between the gas and the path's start wasn't searched for in DFT. Beside those counts, a second search from 40 new starts, with another learned potential, offered DFT two further paths. The lowest product was also sought by a second search, from new starts. Products were only sought at the bonds that have a relay nearby.", "clusters": "A value “on a cluster” is the slab's in HSE06-D3(BJ), plus the named method's less HSE06-D3(BJ)'s on H12O6Si3, which is cut from each structure around the reacting atoms, with H on its 6 cut bonds. A gas is its own cluster. Those runs are PySCF's, all-electron and scalar-relativistic (X2C), with density fitting and no counterpoise correction. The functionals are in x2c-TZVPPall with added diffuse functions, and the VV10 and rVV10 terms are evaluated on densities that were converged without them. CCSD(T) is on restricted Hartree–Fock orbitals in x2c-TZVPPall, with a frozen core, and without the empty natural orbitals that MP2 and HSE06 hardly fill. MP2 adds those orbitals and the step to x2c-QZVPPall with diffuse functions, without extrapolating. Whatever the cluster leaves out, such as most of a molecule's binding by dispersion, stays the hybrid's. As a test of the cut, the change from r²SCAN+rVV10 to HSE06-D3(BJ) in the barrier differs by 0.06 eV between cluster and slab, or 4% of that value. In six steps of deposition, ωB97M-V's values on a cluster lay a mean 0.07 eV (6%) from its values on the whole slab in our DFT code, mostly binding more, and 0.19 eV (25%) for one adsorption.", "zero_point_terms": "They are harmonic, from the vibrations of 15 atoms at and around the reacting bonds, with all the others held. DFT's are from central differences of 0.03 Å, which soften the turning of an X–H, so that a free H₂'s or HF's reads up to about 200i cm⁻¹. "}, "known_errors": ["Where 17 saddles from the same search were set against experiments, mostly for small molecules on silicon and metals, r²SCAN+rVV10's energy from the gas was off by 0.38 eV on average (70% of their mean size), and too low in 16. Against seven measured activation energies of eliminations from silanes, halodisilanes and germanes in the gas, r²SCAN+rVV10 with zero-point terms was off by 0.18 eV on average (8%), and missed our mark on the changes between like reactions (0.28 eV off, or about 100% of their mean size). On those molecules ωB97M-V (7%) and CCSD(T) (5%) met our marks. The highest step of one atom's removal didn't predict the measured activation energies of eight whole etches of Si and SiO₂, and missed our mark. Three of those, all by halogens or their atoms, had a stage for which no path to a stable product was found, and the other five were off by 0.8 eV on average (about 80%). These checks, and any counts of repeated searches, are from calculations in our DFT code, another code. The quickest 26 of 28 steps that were searched afresh in both codes had the same sort of outcome, though in one a search found only a part of the path. Their r²SCAN+rVV10 barriers and other energies differed by a mean 0.018 eV (under 2%), and by at most 0.05 eV but for two reaction energies (0.13 and 0.28 eV), whose searches probably found different products. The other 2 weren't compared.", "In a random 44 steps with a whole barrier, a harder search from another seed moved that by a mean 0.04 eV (3%), and lowered no highest saddle by over 0.05 eV, but in two it found only a barrier 0.3 or 0.5 eV (5 or 48%) higher. Of eight with a partial or stray path, it lowered one by 1.05 eV (75% of those barriers' mean). Of 11 with no barrier, it gave a saddle in one. ", "Energies are electronic ones, extrapolated to no smearing, with no zero-point, thermal or entropy terms and no spin–orbit coupling. They hold for this slab and coverage, and the slab's size wasn't varied for this case.", "A surface that earlier steps prepared may not be in its lowest form. "], "doubts": ["This is one patch of 1.5 nm² of one glass, whose sites differ from each other and from other patches'. It has strained small rings, and hollows about 5 Å deep."], "reacting_bonds": {"mechanism_searched": "The reacting Si atom gains OH, and the O atom from which it parts gains H. The proton goes by way of a neighbouring group of the surface, which takes it and gives up one of its own.", "site_and_mechanism": "by a relay", "bonds_to_form": ["Si79–O108", "O80–H109", "O70–H106"], "bonds_to_break": ["O108–H109", "O80–H106", "Si79–O70"]}, "outcome": "Two saddles were found on the path.", "values": [{"quantity": "barrier", "definition": "The energy of saddle 1 less that of the adsorbed complex. It's the path's largest rise from a minimum to a later saddle. The path itself starts 0.31 eV above the latter, and no barrier between those two was calculated.", "eV": {"r²SCAN+rVV10": 1.69, "CCSD(T) on a cluster": 1.9, "HSE06-D3(BJ)": 1.76, "rev-vdW-DF2": 1.56, "RPBE": 1.79, "ωB97M-V on a cluster": 1.84}, "agreement": "The slab's 3 methods with dispersion span 0.20 eV, or 12% of r²SCAN+rVV10's value.", "zero_point_term_to_add_eV": {"r²SCAN+rVV10": -0.08}}, {"quantity": "saddle's energy from the gas", "definition": "The energy of saddle 1 less that of the reactants apart. It's negative where the saddle lies below the gas's level.", "eV": {"r²SCAN+rVV10": 0.93, "CCSD(T) on a cluster": 1.22, "HSE06-D3(BJ)": 1.05, "rev-vdW-DF2": 0.86, "RPBE": 1.43, "ωB97M-V on a cluster": 1.15}, "agreement": "The slab's 3 methods with dispersion agree on the sign, and span 0.19 eV, or 20% of r²SCAN+rVV10's value. RPBE, without dispersion, has the same sign as r²SCAN+rVV10.", "zero_point_term_to_add_eV": {"r²SCAN+rVV10": 0.03}}, {"quantity": "reverse barrier", "definition": "The energy of saddle 1 less that of the path's end. It's the largest such rise on the way back from the path's end.", "eV": {"r²SCAN+rVV10": 1.13, "CCSD(T) on a cluster": 1.31, "HSE06-D3(BJ)": 1.19, "rev-vdW-DF2": 1.03, "RPBE": 1.48, "ωB97M-V on a cluster": 1.27}, "agreement": "The slab's 3 methods with dispersion span 0.16 eV, or 14% of r²SCAN+rVV10's value.", "zero_point_term_to_add_eV": {"r²SCAN+rVV10": -0.05}}, {"quantity": "adsorption energy", "definition": "The energy of the adsorbed complex less that of the reactants apart. It's negative where the gas binds, before it reacts. Only places near the reacting sites were searched.", "eV": {"r²SCAN+rVV10": -0.75, "CCSD(T) on a cluster": -0.68, "HSE06-D3(BJ)": -0.71, "rev-vdW-DF2": -0.7, "RPBE": -0.36, "ωB97M-V on a cluster": -0.69}, "agreement": "The slab's 3 methods with dispersion agree on the sign, and span 0.05 eV, or 7% of r²SCAN+rVV10's value. RPBE, without dispersion, has the same sign as r²SCAN+rVV10.", "zero_point_term_to_add_eV": {"r²SCAN+rVV10": 0.11}}, {"quantity": "reaction energy", "definition": "The energy of the products apart less that of the reactants apart. It's negative where the step releases energy. The surface after was relaxed from this path's end, and may not be in its lowest form.", "eV": {"r²SCAN+rVV10": 0.8, "CCSD(T) on a cluster": 0.81, "HSE06-D3(BJ)": 0.8, "rev-vdW-DF2": 0.71, "RPBE": 0.09, "ωB97M-V on a cluster": 0.81}, "agreement": "The slab's 3 methods with dispersion agree on the sign, and span 0.09 eV, or 11% of r²SCAN+rVV10's value. RPBE, without dispersion, has the same sign as r²SCAN+rVV10.", "zero_point_term_to_add_eV": {"r²SCAN+rVV10": 0.0}}, {"quantity": "reaction energy before anything leaves", "definition": "The energy of the path's end less that of the reactants apart.", "eV": {"r²SCAN+rVV10": -0.2, "CCSD(T) on a cluster": -0.09, "HSE06-D3(BJ)": -0.14, "rev-vdW-DF2": -0.17, "RPBE": -0.05, "ωB97M-V on a cluster": -0.12}, "agreement": "The slab's 3 methods with dispersion agree on the sign, and span 0.06 eV, or 30% of r²SCAN+rVV10's value. RPBE, without dispersion, has the same sign as r²SCAN+rVV10.", "zero_point_term_to_add_eV": {"r²SCAN+rVV10": 0.07}}, {"quantity": "desorption energy of what leaves", "definition": "The energy of the products apart less that of the path's end. It includes the surface's relaxation afterwards, and no barrier to it was searched for.", "eV": {"r²SCAN+rVV10": 0.99, "CCSD(T) on a cluster": 0.9, "HSE06-D3(BJ)": 0.94, "rev-vdW-DF2": 0.88, "RPBE": 0.14, "ωB97M-V on a cluster": 0.93}, "agreement": "The slab's 3 methods with dispersion agree on the sign, and span 0.11 eV, or 11% of r²SCAN+rVV10's value. RPBE, without dispersion, has the same sign as r²SCAN+rVV10.", "zero_point_term_to_add_eV": {"r²SCAN+rVV10": -0.07}}], "rate_constants": {"about": "log₁₀ of rates in s⁻¹ over one saddle at one site, by harmonic transition-state theory. Each takes its method's energies, and r²SCAN+rVV10's quantum vibrations of the atoms that the zero-point terms cover, with those under 50 cm⁻¹ raised to that. The spread is that of the methods with dispersion. It isn't the whole error, since tunnelling, other paths, anharmonic motion and the other atoms' entropy are left out. None is given where a barrier is too low for the theory, or from a molecule that the method binds by under 3kT. They haven't been checked against measurements, and aren't rates of growth or etching.", "tables": [{"of": "From the gas over saddle 1. It's for a free site and an ideal gas at 1 Torr, and holds while adsorbed molecules mostly desorb again. None is given where they would mostly fill the site.", "rates": [{"celsius": 25, "log10_per_second": {"r²SCAN+rVV10": null, "CCSD(T) on a cluster": -19.4, "HSE06-D3(BJ)": null, "rev-vdW-DF2": -13.3, "RPBE": -23.0, "ωB97M-V on a cluster": -18.2}}, {"celsius": 250, "log10_per_second": {"r²SCAN+rVV10": -8.1, "CCSD(T) on a cluster": -10.9, "HSE06-D3(BJ)": -9.3, "rev-vdW-DF2": -7.4, "RPBE": -12.9, "ωB97M-V on a cluster": -10.2}, "spread_in_decades": 3.5}, {"celsius": 600, "log10_per_second": {"r²SCAN+rVV10": -4.7, "CCSD(T) on a cluster": -6.4, "HSE06-D3(BJ)": -5.4, "rev-vdW-DF2": -4.3, "RPBE": -7.6, "ωB97M-V on a cluster": -5.9}, "spread_in_decades": 2.1}]}, {"of": "From the adsorbed complex over saddle 1. The molecule can desorb instead, so this doesn't rank gases by how readily they react.", "rates": [{"celsius": 25, "log10_per_second": {"r²SCAN+rVV10": -15.4, "CCSD(T) on a cluster": -19.1, "HSE06-D3(BJ)": -16.6, "rev-vdW-DF2": -13.3, "RPBE": -17.2, "ωB97M-V on a cluster": -17.9}, "spread_in_decades": 5.8}, {"celsius": 250, "log10_per_second": {"r²SCAN+rVV10": -4.1, "CCSD(T) on a cluster": -6.2, "HSE06-D3(BJ)": -4.8, "rev-vdW-DF2": -2.9, "RPBE": -5.2, "ωB97M-V on a cluster": -5.6}, "spread_in_decades": 3.3}, {"celsius": 600, "log10_per_second": {"r²SCAN+rVV10": 1.8, "CCSD(T) on a cluster": 0.5, "HSE06-D3(BJ)": 1.3, "rev-vdW-DF2": 2.5, "RPBE": 1.1, "ωB97M-V on a cluster": 0.9}, "spread_in_decades": 2.0}]}, {"of": "Backwards from the path's end over saddle 1. The molecule can desorb instead, so this doesn't rank gases by how readily they react.", "rates": [{"celsius": 25, "log10_per_second": {"r²SCAN+rVV10": -7.1, "CCSD(T) on a cluster": -10.2, "HSE06-D3(BJ)": -8.1, "rev-vdW-DF2": -5.5, "RPBE": null, "ωB97M-V on a cluster": -9.4}, "spread_in_decades": 4.7}, {"celsius": 250, "log10_per_second": {"r²SCAN+rVV10": 0.3, "CCSD(T) on a cluster": -1.4, "HSE06-D3(BJ)": -0.3, "rev-vdW-DF2": 1.3, "RPBE": null, "ωB97M-V on a cluster": -1.0}, "spread_in_decades": 2.7}, {"celsius": 600, "log10_per_second": {"r²SCAN+rVV10": 4.2, "CCSD(T) on a cluster": 3.1, "HSE06-D3(BJ)": 3.8, "rev-vdW-DF2": 4.7, "RPBE": null, "ωB97M-V on a cluster": 3.4}, "spread_in_decades": 1.6}]}]}, "notes": ["A separate search over sites and conformers found no product of this equation alone that lies more than 0.05 eV below this path's."], "states": {"about": "All of these are r²SCAN+rVV10's, unless a key names another method. An atom's number is its place in the cell, and a bonded neighbour is any atom within about 1.3 times the sum of the covalent radii, which at a saddle can be a mere contact. Energies count from the surface before the step, with any arriving gas far away. An imaginary wavenumber is from DFT's curvature along a direction that the optimiser's model gave, so its size is roughly a lower limit. Stiff vibrations are the harmonic ones above 1300 cm⁻¹, of the atoms around the reacting bonds alone. A slab's gap and edges are those of the whole thin slab at its k-points, surface states and underside included, so they aren't the material's own. Where a molecule has no bound empty level, its LUMO is a state of its box. The dipole is the whole cell's, and is positive where its positive end is on top. Bader's charges are from VASP's smooth valence density, in basins that critic2 found, and in tests lay up to 0.23 e from those of our DFT code (about 6% of Si's, and 10% of H's). ", "in_order": [{"state": "the surface before the step", "is": "a minimum", "lengths_Å": {"O70–H106": 3.0, "O80–H106": 0.96, "Si79–O70": 1.63}, "stiff_vibrations_per_cm": [3558, 3749, 3770, 3845], "bonded_neighbours_Å": {"O70": "Si79 1.63, Si72 1.64", "Si79": "O100 1.62, O102 1.63, O70 1.63, O105 1.63", "O80": "H106 0.96, Si75 1.62", "H106": "O80 0.96"}, "bader_charges_e": {"O70": -1.63, "Si79": 3.22, "O80": -1.52, "H106": 0.72}, "gap_eV": {"r²SCAN+rVV10": 6.25, "HSE06-D3(BJ)": 7.37}, "band_edges_from_the_vacuum_eV": {"r²SCAN+rVV10": {"highest_filled": -7.85, "lowest_empty": -1.6}, "HSE06-D3(BJ)": {"highest_filled": -8.79, "lowest_empty": -1.41}}, "dipole_e_Å": -0.26, "angles_deg": {"Si79–O70–Si72": 128}}, {"state": "the arriving gas", "is": "a molecule of H₂O", "lengths_Å": {"O108–H109": 0.96}, "stiff_vibrations_per_cm": [1629, 3778, 3882], "bonded_neighbours_Å": {"O108": "H109 0.96, H110 0.96", "H109": "O108 0.96"}, "bader_charges_e": {"O108": -1.25, "H109": 0.62}, "homo_lumo_gap_eV": {"r²SCAN+rVV10": 7.19, "HSE06-D3(BJ)": 7.95}}, {"state": "the adsorbed complex", "is": "a minimum off the path, the lowest that was found with the gas whole, which may lie at another site", "energy_eV": -0.75, "lengths_Å": {"O108–H109": 0.97, "O108–H93": 1.73, "H110–O96": 1.97}, "stiff_vibrations_per_cm": [1678, 3579, 3641, 3694, 3743, 3775, 3846], "bonded_neighbours_Å": {"H93": "O92 0.99", "O96": "H97 0.97, Si72 1.62", "O108": "H109 0.97, H110 0.97", "H109": "O108 0.97", "H110": "O108 0.97"}, "bader_charges_e": {"H93": 0.7, "O96": -1.5, "O108": -1.3, "H109": 0.67, "H110": 0.64, "sum over the atoms from the gas": 0.01}, "gap_eV": {"r²SCAN+rVV10": 5.94, "HSE06-D3(BJ)": 7.13}, "dipole_e_Å": -0.43}, {"state": "the path's start", "is": "a minimum", "energy_eV": -0.44, "lengths_Å": {"Si79–O108": 3.57, "O80–H109": 1.91, "O70–H106": 3.05, "O108–H109": 0.98, "O80–H106": 0.97, "Si79–O70": 1.64}}, {"state": "saddle 1", "is": "a saddle", "energy_eV": 0.93, "lengths_Å": {"Si79–O108": 1.85, "O80–H109": 1.21, "O70–H106": 1.11, "O108–H109": 1.16, "O80–H106": 1.39, "Si79–O70": 1.82}, "angles_deg": {"H109–O108–Si79": 113, "O70–Si79–O108": 88, "O108–H109–O80": 159, "H106–O80–H109": 83, "O80–H106–O70": 160, "Si79–O70–H106": 110}, "imaginary_wavenumber_per_cm": 522, "stiff_vibrations_per_cm": [1341, 1498, 1651, 1800, 3509, 3784, 3800, 3842], "bonded_neighbours_Å": {"O70": "H106 1.11, Si72 1.72, Si79 1.82", "Si79": "O105 1.65, O100 1.66, O102 1.69, O70 1.82, O108 1.85", "O80": "H109 1.21, Si75 1.60", "H106": "O70 1.11", "O108": "H110 0.96, H109 1.16, Si79 1.85", "H109": "O108 1.16, O80 1.21"}, "bader_charges_e": {"O70": -1.57, "Si79": 3.23, "O80": -1.49, "H106": 0.68, "O108": -1.38, "H109": 0.68}, "gap_eV": {"r²SCAN+rVV10": 6.14, "HSE06-D3(BJ)": 7.27}, "dipole_e_Å": -0.26}, {"state": "intermediate 1", "is": "a minimum", "energy_eV": 0.79, "lengths_Å": {"Si79–O108": 1.73, "O80–H109": 1.0, "O70–H106": 0.99, "O108–H109": 1.58, "O80–H106": 1.94, "Si79–O70": 1.95}}, {"state": "saddle 2", "is": "a saddle", "energy_eV": 0.8, "lengths_Å": {"Si79–O108": 1.71, "O80–H109": 0.98, "O70–H106": 0.98, "O108–H109": 1.65, "O80–H106": 2.06, "Si79–O70": 2.12}, "angles_deg": {"H109–O108–Si79": 130, "O70–Si79–O108": 82, "O108–H109–O80": 149, "H106–O80–H109": 75, "O80–H106–O70": 156, "Si79–O70–H106": 109}, "stiff_vibrations_per_cm": [3311, 3505, 3514, 3798, 3801, 3844], "bonded_neighbours_Å": {"O70": "H106 0.98, Si72 1.70, Si79 2.12", "Si79": "O105 1.65, O100 1.67, O102 1.68, O108 1.71, O70 2.12", "O80": "H109 0.98, Si75 1.60", "H106": "O70 0.98", "O108": "H110 0.96, Si79 1.71", "H109": "O80 0.98"}, "bader_charges_e": {"O70": -1.52, "Si79": 3.21, "O80": -1.51, "H106": 0.7, "O108": -1.44, "H109": 0.69}, "gap_eV": {"r²SCAN+rVV10": 6.18, "HSE06-D3(BJ)": 7.31}, "dipole_e_Å": -0.35}, {"state": "the path's end", "is": "a minimum", "energy_eV": -0.2, "lengths_Å": {"Si79–O108": 1.64, "O80–H109": 0.97, "O70–H106": 0.97, "O108–H109": 1.84, "O80–H106": 2.08, "Si79–O70": 3.82}, "stiff_vibrations_per_cm": [3453, 3615, 3664, 3692, 3830, 3863], "bonded_neighbours_Å": {"O70": "H106 0.97, Si72 1.63", "Si79": "O105 1.63, O102 1.63, O100 1.63, O108 1.64", "O80": "H109 0.97, Si75 1.61", "H106": "O70 0.97", "O108": "H110 0.96, Si79 1.64", "H109": "O80 0.97"}, "bader_charges_e": {"O70": -1.52, "Si79": 3.22, "O80": -1.49, "H106": 0.7, "O108": -1.46, "H109": 0.69}, "gap_eV": {"r²SCAN+rVV10": 6.37, "HSE06-D3(BJ)": 7.41}, "dipole_e_Å": 0.07}, {"state": "the surface after the step", "is": "a minimum", "lengths_Å": {"O80–H109": 0.96, "O70–H106": 0.97, "O80–H106": 2.21}, "stiff_vibrations_per_cm": [3717, 3831], "bonded_neighbours_Å": {"O70": "H106 0.97, Si72 1.63", "O80": "H109 0.96, Si75 1.63", "H106": "O70 0.97", "H109": "O80 0.96"}, "bader_charges_e": {"O70": -1.5, "O80": -1.46, "H106": 0.69, "H109": 0.67}, "gap_eV": {"r²SCAN+rVV10": 6.25, "HSE06-D3(BJ)": 7.35}, "band_edges_from_the_vacuum_eV": {"r²SCAN+rVV10": {"highest_filled": -7.96, "lowest_empty": -1.71}, "HSE06-D3(BJ)": {"highest_filled": -8.91, "lowest_empty": -1.56}}, "dipole_e_Å": -0.34}, {"state": "the leaving gas", "is": "a molecule of SiH₄O₄", "lengths_Å": {"Si79–O108": 1.63}, "stiff_vibrations_per_cm": [3853, 3855, 3861, 3863], "bonded_neighbours_Å": {"Si79": "O102 1.63, O105 1.63, O100 1.63, O108 1.63", "O108": "H110 0.96, Si79 1.63"}, "bader_charges_e": {"Si79": 3.23, "O108": -1.46}, "homo_lumo_gap_eV": {"r²SCAN+rVV10": 7.21, "HSE06-D3(BJ)": 7.94}}]}, "structures": {"about": "Positions in Å of the reacting groups and the atoms that hold them, with the vacuum along +z. The minima and saddles are r²SCAN+rVV10's. The slab is periodic in its plane, so two bonded atoms may be printed a cell apart.", "the path's start": "O70 9.18 7.38 14.86; Si72 8.62 5.88 14.52; Si75 12.94 8.48 14.60; Si79 9.00 8.22 16.25; O80 12.46 8.37 16.15; O100 9.47 9.74 16.07; H101 10.15 10.10 16.71; O102 7.43 8.09 16.70; H104 6.91 8.82 16.32; O105 9.97 7.53 17.39; H106 11.76 7.76 16.42; H107 9.73 6.66 17.71; O108 11.39 10.39 17.78; H109 12.03 9.85 17.28; H110 11.22 9.87 18.58", "saddle 1": "O70 9.59 7.29 15.39; Si72 8.83 5.91 14.69; Si75 12.94 8.43 14.43; Si79 8.87 8.27 16.75; O80 11.94 7.99 15.59; O100 8.91 9.90 16.44; H101 9.71 10.36 16.73; O102 7.31 8.03 16.14; H104 6.98 8.73 15.55; O105 8.58 7.44 18.15; H106 10.67 7.48 15.32; H107 7.67 7.18 18.25; O108 10.58 8.46 17.43; H109 11.41 8.32 16.64; H110 10.69 7.86 18.18", "saddle 2": "O70 9.40 7.23 15.33; Si72 8.67 5.85 14.66; Si75 12.99 8.44 14.51; Si79 8.64 8.35 16.96; O80 12.26 7.92 15.85; O100 8.62 10.01 16.76; H101 9.42 10.44 17.06; O102 7.20 8.07 16.14; H104 6.96 8.75 15.48; O105 8.23 7.52 18.32; H106 10.38 7.21 15.38; H107 7.30 7.29 18.37; O108 10.29 8.37 17.40; H109 11.65 8.39 16.45; H110 10.46 7.74 18.11", "the path's end": "O70 9.72 7.26 14.61; Si72 8.84 5.89 14.52; Si75 12.95 8.46 14.56; Si79 8.80 9.44 17.61; O80 12.25 8.07 15.96; O100 8.95 10.86 16.84; H101 9.74 11.42 16.90; O102 7.72 8.57 16.77; H104 7.36 9.04 15.99; O105 8.35 9.53 19.17; H106 10.44 7.32 15.26; H107 7.41 9.61 19.36; O108 10.30 8.78 17.67; H109 11.72 8.67 16.50; H110 10.49 8.22 18.43"}, "run_times": ["search for the lowest product with the learned potential PET-MAD and D3(BJ), 4 runs (104 to 110 atoms): 584 to 716 s each on 16 vCPUs (AMD EPYC, Intel Xeon).", "relaxations with the learned potential PET-MAD and D3(BJ) (107 atoms): 1,142 s on 8 vCPUs (AMD EPYC).", "search for the step's paths with the learned potential PET-MAD and D3(BJ) (110 atoms): 5,328 s on 16 vCPUs (AMD EPYC).", "starts for a second search with the learned potential PET-MAD and D3(BJ) (110 atoms): 631 s on 8 vCPUs (AMD EPYC).", "searches for saddles and their ends with a learned potential, and not DFT (110 atoms): 175 s on one shared H100.", "single points on a second search's paths with the learned potential PET-MAD and D3(BJ) (110 atoms): 298 s on 4 vCPUs (AMD EPYC).", "first guesses at the step's saddles with the learned potential PET-MAD and D3(BJ) (110 atoms): 574 s on 16 vCPUs (AMD EPYC).", "relaxations with a learned potential, and not DFT (101 atoms): 29 s on one shared H100.", "checks of the proposed structures with the learned potential PET-MAD and D3(BJ) (110 atoms): 67 s on 8 vCPUs (Intel Xeon).", "single points of a molecule or a capped cluster in HSE06-D3(BJ), ωB97M-V, r²SCAN+rVV10, in a triple-zeta basis, in PySCF, 8 runs (3 to 21 atoms): 12 to 177 s each on 8 vCPUs (AMD EPYC, Intel Xeon).", "CCSD(T) of a molecule or a capped cluster in a triple-zeta basis, with MP2 in a quadruple-zeta one, in PySCF, 5 runs (18 to 21 atoms): 444 to 1,013 s each on 16 vCPUs (AMD EPYC, Intel Xeon).", "CCSD(T) of a molecule or a capped cluster in a triple-zeta basis, with MP2 in a quadruple-zeta one, in PySCF, 3 runs (3 to 12 atoms): 6 to 47 s each on 8 vCPUs (AMD EPYC, Intel Xeon)."]}